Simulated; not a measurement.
{"formula": "Ba2V3F12", "space_group": "P-1", "property": "band gap", "method": {"name": "HSE06, without phonons or spin–orbit coupling", "program": "dft", "known_error": "In our tests on 44 magnetic insulators of 3d metals, HSE06 missed the measured gap, mostly an edge of absorption, by 0.7 eV on average, and was usually too wide."}, "notes": ["Those differ slightly, which adds to the error of any difference between the runs, and can by itself fail a check.", "HSE06 can hold up moments and open a false gap in a compound that is really a metal, as many with one d electron or a mixed valence are.", "Coordinates of k are in the reciprocal axes of the conventional cell.", "The remaining notes are on the crystal's structure and ground state.", "r²SCAN+U can choose the wrong magnetic order, or give one to a crystal that really has none."], "caution": "The crystal's structure or ground state is in some doubt; see the notes after the results.", "structure": {"cell": {"a": 5.351, "b": 6.964, "c": 7.545, "alpha": 63.71, "beta": 69.87, "gamma": 73.81}, "sites": [["Ba", "2i", 0.2088, 0.2938, 0.2597], ["V", "1a", 0, 0, 0], ["V", "2i", 0.441, 0.7218, 0.3348], ["F", "2i", 0.0252, 0.7162, 0.012], ["F", "2i", 0.0943, 0.8849, 0.2576], ["F", "2i", 0.2502, 0.4643, 0.5417], ["F", "2i", 0.3051, 0.8495, 0.5419], ["F", "2i", 0.3869, 0.0118, 0.8483], ["F", "2i", 0.4774, 0.4125, 0.862]], "relaxed_in": "r²SCAN+U (U = 1 eV on V)", "starting_structure": "a guess, made by putting other elements into another crystal's structure, and relaxing or resizing it with learned potentials"}, "values": {"band_gap_eV": 0.56, "gap_type": "direct", "valence_top_at": "zone-boundary point k = (0.5, 0, 0.5)", "conduction_bottom_at": "zone-boundary point k = (0.5, 0, 0.5)", "least_direct_gap_eV": 0.56, "sizes_of_the_largest_moments_within_atomic_spheres_μB": {"V": 1.88}}, "ground_state": {"method": "r²SCAN+U", "program": "dft", "energy_above_hull_meV_per_atom": 10, "band_gap_eV": 0.14, "magnetic_order": "ferromagnetic", "kind_of_order_is_decided_in_this_method": false}, "notes_on_the_results": {"notes": ["Both edges belong to the majority spin.", "The conduction bands are as low at a point near k = (0.33, 0.05, −0.28), to within 0.01 eV.", "The remaining notes are on the crystal's structure and ground state.", "The magnetic order is undecided, since the lowest states are too close to rank with confidence."]}, "run_times": {"this_property": ["HSE06 single point with band energies, 2 runs (17 atoms, 36 k-points, spin-polarised): 94 s (bands at 9 k-points) and 98 s (bands at 7 k-points) on 16 vCPUs (AMD EPYC).", "PBEsol+U single point, 2 runs (17 atoms, 12 k-points, spin-polarised): 11 to 12 s each on 4 vCPUs (AMD EPYC).", "PBEsol+U search for the lowest filling of the orbitals (17 atoms, 12 k-points, spin-polarised, light settings): 55 s on 4 vCPUs (AMD EPYC).", "HSE06 single point with band energies (17 atoms, 36 k-points, bands at 9 k-points, spin-polarised): 8.3 min on 16 vCPUs (AMD EPYC).", "Together these used 3.1 vCPU-hours."]}}